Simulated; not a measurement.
{"step": "SiBrI3* → SiI3* + Br*", "face": "ZrSi₂(021)", "about": "Part of a network of reactions for the thermal atomic layer deposition of ZrSi2 on itself. The slab was cut from the crystal at rev-vdW-DF2's lattice (a = 3.698, b = 14.789, c = 3.674 Å), and is 8.9 Å thick, with its lowest 56% of atoms held and Si outermost. In rev-vdW-DF2 it had the lowest surface energy, by only 2.8%, of 36 endings of 9 low-index faces that aren't polar, each in its smallest cell, at chemical potentials midway between those of the film's equilibria with its two neighbouring solids. In rev-vdW-DF2's tests of this slab with Cl, CO and an adatom, a finer k-mesh than the energies' moved an energy of adsorption by up to 0.02 eV (1.3%), a wider cell (where the site was the same) by 0.03 eV (2.3%), and more held layers by 0.10 eV (7.1%), where the percentages are of those energies' mean size. By rev-vdW-DF2's static energies this ending would take up more Si even at the film's Si-poor limit, so a lone fragment here binds to a face that would probably be partly covered.", "method": "Plane-wave PAW DFT in our DFT code. rev-vdW-DF2 made the structures and vibrations, from starts that learned potentials proposed, and r²SCAN+rVV10, optB88-vdW and RPBE are single points on those structures. optB88-vdW is close kin to rev-vdW-DF2, so their agreement shows little, and RPBE has no dispersion, so it binds large fragments too weakly. A star marks what is adsorbed. Each fragment is alone in its cell on a clean face, where a film that grows is crowded and rough. Energies are electronic, with no zero-point energy unless they say so. The slab is Zr18Si36, with its lowest 30 atoms held, in a cell of 0.92 nm² by 27.5 Å, with a dipole correction. Its k-mesh is 2×2 shifted for structures and 3×3 for energies, which are extrapolated from a Gaussian smearing of 0.2 eV. Each energy had a search for lower electronic states. rev-vdW-DF2's also tested for a magnet, and the other methods have spin only where it found one. Wavenumbers are with the slab held still, so by the reduced mass the stretch of a bond to one of its atoms is too low, by up to about half where that atom is much the lighter. Reactants and products are each at their lowest found, and apart, from runs that aren't among those timed here. For a metal complex that any cycle doses, a whole silane, H2, O2, O3 and N2O, that is only among the forms in which it lands from the gas. Free molecules and solids were relaxed in rev-vdW-DF2 too, in cells and meshes of their own, and each method has one cutoff for them and the slab. Atoms count as bonded within 1.22 times the sum of their covalent radii plus 0.1 Å, and hollows of different stacking aren't told apart.", "search": "The learned potential PET-MAD began 36 scans and 80 guesses with the bonds half made, and refined the lowest. Another learned potential climbed from 32 copies of the lowest tops. DFT tried 1 of the lowest paths, and a lower one may exist. Moves between sites and conformers are taken to be faster than the step. One calculator jumped between all these structures, which is the likely cause of any warning on its trajectory's energy.", "known_errors": ["Against 15 barriers of small molecules on Ru, Rh, Ir and NiAl, derived from measurements (three are those of functionals that match molecular beams, one of them RPBE), the mean absolute error was 0.41 eV (46% of the mean size) in rev-vdW-DF2, 0.50 (55%) in r²SCAN+rVV10, 0.35 (39%) in optB88-vdW and 0.16 (18%) in RPBE. On average rev-vdW-DF2 put the 7 from the gas 0.56 eV (77%) too low, the 5 splittings on the surface 0.29 eV (31%) too low and the 3 recombinations 0.28 eV (22%) too high. In rev-vdW-DF2, 29 differences between them of over 0.2 eV (0.87 on average) were 58% off, and 86% had the right sign. So rev-vdW-DF2 missed our pass mark (0.2 eV and 25%, with differences under 50% off and 85% right in sign). RPBE met it. Trends between faces are barely tested. No measured case had a halogen, a precursor or a large ligand, or was on Mo or a silicide.", "A random 162 steps were searched again on PET-MAD alone, about three times as hard and from another seed. In rev-vdW-DF2 its top was over 0.1 eV lower (about 14% of a typical barrier) in 24, and that much higher in 11. Only 10 of the lower ones were converged saddles that lead to the products, and those were at most 0.5 eV lower.", "As a test of the program alone, VASP made r²SCAN+rVV10 single points on the same structures for 1099 steps of smaller fragments without spin. Its barriers differed from our DFT code's by a mean 0.004 eV (0.6% of their mean size), and by at most 0.03."], "outcome": "On the lowest proposed path DFT couldn't converge this step's saddle, so the barrier is only an estimate, which may be too high or too low. The top is no stationary point: DFT relaxed it with its reacting coordinates held where PET-MAD's path was highest, and with springs on any other bond within the adsorbate that was about to part. Its distances from the slab were held too, as a first relaxation slid away from that point or was otherwise unsound. ", "reaction_energy_eV": {"rev-vdW-DF2": -1.67, "r²SCAN+rVV10": -2.01, "optB88-vdW": -1.62, "RPBE": -1.57, "range": "0.44 eV, 26% of their mean size (0.39 eV without RPBE)", "signs": "agree"}, "in_rev-vdW-DF2": {"apart": {"SiBrI3*": "I to 1 Zr (×3)", "Br*": "Br to 1 Si and 1 Zr", "SiI3*": "Si to 1 Si; I to 1 Zr (×2)"}, "at_the_top": {"bonds_to_the_slab_Å": {"Si2–Si(s)": [2.3], "Si2–Zr(s)": [2.74, 3.38], "I3–Si(s)": [2.66], "I3–Zr(s)": [3.05], "I4–Si(s)": [2.7], "I4–Zr(s)": [2.92], "I5–Si(s)": [2.9], "I5–Zr(s)": [2.97]}, "own_bonds_Å": {"Br1–Si2": 2.52, "Si2–I3": 3.03, "Si2–I4": 3.02, "Si2–I5": 3.02}, "bader_charge_e": -1.28, "bader_charges_e": {"Br1": -0.52, "Si2": 0.27, "I3": -0.33, "I4": -0.36, "I5": -0.35}, "work_function_eV": {"clean": 4.95, "with_it": 4.99}, "d_band_centre_of_the_bonded_atoms_when_clean_eV": 1.3, "largest_move_of_a_slab_atom_Å": 1.82, "wavenumbers_cm-1": "44i 36 44 49 52 67 75 87 96 109 111 116 147 185 347"}}, "notes": ["SiBrI3* is taken as it lands from the gas, with no full bond from its Si to the slab. A form with one may be much lower, and may be the one in which it lands on another face.", "In RPBE the reactant lies above the free molecule at this structure, so that method's rates here mean little."], "notes_on_the_results": {"doubts": ["The top moves an atom of the slab by 1.82 Å, so it doesn't simply lie on the face as that was cut."]}, "run_times": ["a search for a fragment's poses with the learned potential PET-MAD (59 atoms): 507 s on 16 vCPUs (Intel Xeon).", "a search for a step's saddles with the learned potential PET-MAD (59 atoms): 1,610 s on 16 vCPUs (Intel Xeon).", "rev-vdW-DF2 search for a saddle and its ends in our DFT code, with the learned potential PET-MAD choosing the steps (59 atoms): 784 s on 16 vCPUs (Intel Xeon).", "rev-vdW-DF2 relaxation of a slab in our DFT code (54 atoms): 18 s on 16 vCPUs (AMD EPYC).", "rev-vdW-DF2 single point on a slab in our DFT code, with a search for lower electronic states, 3 runs (54 to 59 atoms): 10 to 330 s each on 16 vCPUs (AMD EPYC, Intel Xeon).", "r²SCAN+rVV10 single point on a slab in our DFT code, with a search for lower electronic states, 2 runs (54 to 59 atoms): 196 to 227 s each on 16 vCPUs (Intel Xeon).", "optB88-vdW single point on a slab in our DFT code, with a search for lower electronic states, 2 runs (54 to 59 atoms): 75 to 103 s each on 16 vCPUs (Intel Xeon).", "RPBE single point on a slab in our DFT code, with a search for lower electronic states, 2 runs (54 to 59 atoms): 24 to 42 s each on 16 vCPUs (AMD EPYC, Intel Xeon).", "searches for saddles and their ends with a learned potential, and not DFT (59 atoms): 29 s on one shared H100.", "rev-vdW-DF2 relaxation of a held top in our DFT code, with the learned potential PET-MAD choosing the steps (59 atoms): 160 s on 16 vCPUs (Intel Xeon).", "rev-vdW-DF2 force constants of an adsorbate by finite differences in our DFT code (59 atoms): 255 s on 16 vCPUs (AMD EPYC)."]}